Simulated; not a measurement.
{"formula": "Au2InGaO6", "space_group": "C2/c", "property": "effective masses", "method": {"name": "r²SCAN without spin–orbit coupling or phonons, as the bare bands' conductivity masses, averaged over each edge's carriers at 300 K", "program": "The DFT code and BoltzTraP2 26.3.1", "known_error": "We have no test on the edges of a gap that may lie between d levels, whose masses depend strongly on the functional."}, "notes": ["A carrier's mass is the harmonic mean over directions.", "The distance to the next band is the least at one k-point, among the states within 0.1 eV of the edge.", "Coordinates of k are in the reciprocal axes of the conventional cell.", "The remaining notes are on the crystal's structure and ground state.", "The gap of an oxide of Zn, Cd, In or tetravalent Sn in r²SCAN is often half the real one."], "caution": "Some of these results are doubtful; see the notes after them.", "structure": {"cell": {"a": 11.947, "b": 7.263, "c": 5.69, "beta": 105.08}, "sites": [["Au", "8f", 0.2474, 0.1362, 0.2535], ["In", "4e", 0, 0.8486, 0.25], ["Ga", "4e", 0, 0.3897, 0.25], ["O", "8f", 0.0779, 0.1868, 0.1329], ["O", "8f", 0.0845, 0.4175, 0.6203], ["O", "8f", 0.1807, 0.1146, 0.7338]], "relaxed_in": "r²SCAN", "starting_structure": "a calculated one from the Alexandria database"}, "values": {"electron_mass_mₑ": 1.1, "electron_masses_by_direction_mₑ": {"along b": 0.42, "at 15° from c": 4.5, "at 15° from the normal to the bc plane": 5.5}, "electron_density_of_states_mass_mₑ": 2.6, "effective_density_of_conduction_states_at_300_K_per_cm3": 1.1e+20, "conduction_bottom_at": "near k = (0.78, 0, 0)", "distance_to_the_next_conduction_band_eV": 0.0, "hole_mass_mₑ": 2.2, "hole_masses_by_direction_mₑ": {"along b": 0.88, "at 11° from [10−1]": 6.2, "at 29° from [101]": 20}, "hole_density_of_states_mass_mₑ": 7.2, "effective_density_of_valence_states_at_300_K_per_cm3": 4.8e+20, "valence_top_at": "zone-boundary point k = (0, 0, 0.5)", "distance_to_the_next_valence_band_eV": 0.0}, "ground_state": {"method": "r²SCAN", "program": "dft", "energy_above_hull_meV_per_atom": 69, "magnetic_order": "none"}, "notes_on_the_results": {"notes": ["Two bands meet at the valence top, to within 5 meV.", "The gap of these bands, 1.46 eV, is well under HSE06's with spin–orbit coupling, 2.72, so their edges may be other states than the real ones, or have other shapes."]}, "run_times": {"this_property": ["r²SCAN single point with band energies, 5 runs (20 atoms, 48 k-points): from 14 s (bands at 256 k-points) to 25 s (bands at 320 k-points) on 16 vCPUs, summing to 89 s.", "r²SCAN single point with band energies (20 atoms, 48 k-points, bands at 1 k-point): 14 s on 4 vCPUs (AMD EPYC).", "BoltzTraP2, band interpolation and Boltzmann transport (20 atoms, 4 bands, 572 irreducible k-points): 7 s on 4 vCPUs (AMD EPYC).", "Together these used 25 vCPU-minutes."]}}